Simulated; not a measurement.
{"formula": "YCr(PO4)2", "space_group": "P-3m1", "property": "magnetic ground state among collinear orders", "method": {"name": "r²SCAN+U (U = 1 eV on Cr)", "program": "dft", "known_error": "On oxides and halides with a U in our tests, it told rightly whether a magnet has a net moment or is an antiferromagnet in 158 of 184, missed measured ordered moments by 0.3 μB on average, and gave an order to 10 of 11 that really have none. Its competing phases and elements may have used any of our builds. Put on one zero, their energies agreed within 0.13 meV per atom in nine of ten, but about one magnetic run in fifty ended in another state."}, "notes": ["The moments are spins alone, and a site's is that within a sphere whose radius is about 0.4 of its atom's shortest bond.", "In our tests on oxides, the gap in r²SCAN with a U missed measured ones by 0.5 eV on average, and was about as often too wide as too narrow.", "The nearest spins form triangles, whose three spins can't all be opposed. So a non-collinear order, which this search leaves out, may be lower."], "caution": "Some of these results are doubtful; see the notes after them.", "values": {"magnetic_order": "antiferromagnetic", "kind_of_order_is_decided_in_this_method": true, "net_moment_μB_per_formula_unit": 0.0, "site_moments_μB": {"Cr": [2.41, -2.41]}, "list_of_orders": [{"order": "the ground state's order (spins opposed in 2/3 of the Cr–Cr pairs at 5.06 Å and all at 6.42 Å)", "energy_meV_per_magnetic_atom": -6.0}, {"order": "spins opposed in 2/3 of the Cr–Cr pairs at 5.06 Å and none at 6.42 Å", "energy_meV_per_magnetic_atom": -5.9}, {"order": "spins opposed in none of the Cr–Cr pairs at 5.06 Å and all at 6.42 Å", "energy_meV_per_magnetic_atom": 0.0}, {"order": "parallel spins", "energy_meV_per_magnetic_atom": 0}]}, "structure": {"cell": {"a": 5.059, "c": 6.425}, "sites": [["Y", "1a", 0, 0, 0], ["Cr", "1b", 0, 0, 0.5], ["P", "2d", "1/3", "2/3", 0.2234], ["O", "2d", "1/3", "2/3", 0.9874], ["O", "6i", 0.1669, 0.8331, 0.2977]], "relaxed_in": "r²SCAN+U (U = 1 eV on Cr)", "starting_structure": "a calculated one from the Alexandria database"}, "ground_state": {"method": "r²SCAN+U", "program": "dft", "energy_above_hull_meV_per_atom": 101}, "notes_on_the_results": {"notes": ["By their coarse meshes of k-points, the list's energies can be several meV off.", "Spins are opposed in 2/3 of the Cr–Cr pairs at 5.06 Å and in all at 6.42 Å. The spins form alternating (011) layers, 3.6 Å apart.", "This is the lowest state found from five collinear starts. The list's distances and energies, per Cr, are from rougher runs with fewer k-points, on the structure relaxed from parallel spins. With the full k-points, and relaxed only where that promised a gain, this state lies 6.0 meV per Cr below parallel spins. Relaxing this order promised next to no gain, so its structure is the one to which the parallel start relaxed. The list leaves out the state without moments, which lies at +3337."]}}